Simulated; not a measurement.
{"formula": "Bi3SbTe6", "space_group": "R-3m", "property": "point defect", "of": {"defect": "Br on Te's site", "site": ["Te", "3a", 0, 0, 0]}, "method": {"name": "DD-RSH-CAM supercell at one k-point, with the atoms relaxed from where r²SCAN+rVV10 left them after a search in PBEsol, and corrected for its size, with r²SCAN+rVV10's changes of energy in a larger supercell of 120 atoms", "program": "VASP 6.6.1, with our DFT code for the band gap and the permittivities, and pydefect 0.10.1 for the correction", "known_error": "Seventeen donors' levels were 0.19 eV from measured ones on average, but the six deeper than 0.1 eV were 0.4 off and the worst 1.7; those tests had no larger supercell and no relaxation in the hybrid."}, "notes": ["A DX centre isn't ruled out, since the search has missed that deep state of charge −1 in other such donors. Only the nearest neighbours are listed, so longer bonds may be left out. An element's sites are numbered in the order in which the structure lists them.", "A shallow level's depth isn't the hybrid's own, since the model takes its mass and permittivity from the study in r²SCAN.", "The remaining notes are on the crystal's structure and ground state.", "The ground state's band edges weren't searched for again with spin–orbit coupling, so its gap with that may be too wide. The ground state's two gaps alone don't show whether spin–orbit coupling has inverted the bands.", "Without spin–orbit coupling, the gap in r²SCAN+rVV10 of a compound of Pb, Bi or Po can be far wider than the real one, as it is in PbTe and Bi₂Te₃.", "With spin–orbit coupling a gap in r²SCAN+rVV10 is usually too narrow, unless the bands are inverted, so it needn't be nearer the real one than the gap without."], "structure": {"cell": {"a": 8.737, "c": 31.327}, "sites": [["Bi", "18h", 0.1659, 0.8341, 0.7316], ["Sb", "6c", 0, 0, 0.3972], ["Te", "3a", 0, 0, 0], ["Te", "6c", 0, 0, 0.2126], ["Te", "9e", 0.5, 0, 0], ["Te", "18h", 0.162, 0.838, 0.5481]], "relaxed_in": "r²SCAN+rVV10", "starting_structure": "an ordered model of a disordered alloy, made by putting other elements into a structure from the Materials Project or the Crystallography Open Database and relaxing it with the learned potential PET-OMat"}, "values": {"host_band_gap_eV": 0.55, "stable_charges": [1, 0], "transition_levels": [{"charges": "+1/0", "above_valence_band_eV": 0.55, "below_conduction_band_eV": 0.0, "kind": "shallow donor"}]}, "ground_state": {"method": "r²SCAN+rVV10", "program": "our DFT code", "energy_above_hull_meV_per_atom": 0, "magnetic_order": "none"}, "notes_on_the_results": {"notes": ["Charges from +3 to −1 were calculated, in a supercell of 60 atoms whose images lie 11.6 Å apart. There, at one mean-value k-point, away from Γ, VASP relaxed 57 defect structures with PBEsol, and then, with r²SCAN+rVV10, the best at each charge that the defect held. A relaxation stops, often at its first step in the second functional, once it is predicted to gain under 4 meV more in the first or 8 meV in the second, and that gain is counted. One that runs out of steps may have up to 50 meV left. The size correction (after Kumagai and Oba) uses a static permittivity of 25 to 124 by axis. Each of three sites of Te had its own search through the charges. The numbers here are for the site Te1, on which the defect costs least in r²SCAN+rVV10, to within 0.05 eV, at a charge of +1. Of the four sites that Te has, only three were calculated.", "VASP then relaxed the perfect cell and three of the defect's structures in DD-RSH-CAM, on the same lattice but without dispersion forces. The perfect cell's atoms moved by up to 0.04 Å, which gained 0.05 eV, and the defect's structures were given the same moves beforehand. The valence-band top is the perfect cell's highest level, moved by r²SCAN's step from its k-point to the true top. The gap of 0.55 eV is DD-RSH-CAM's by our DFT code on r²SCAN's structure, less the 0.02 eV by which relaxing narrowed it at the cell's k-point. These values leave out spin–orbit coupling, which narrows the ground state's gap by 0.41 eV. DD-RSH-CAM's share of exact exchange falls from 100% at short range to 4% at long range, which is the inverse of the crystal's electronic permittivity, and is half way between at 0.4 Å.", "With r²SCAN+rVV10, VASP also relaxed the states that are stable or nearly so in a larger supercell, of 120 atoms whose images lie 16.9 Å apart, and corrected them likewise. That changed their energies by −0.01 eV at +1. DD-RSH-CAM wasn't run in that cell, and its energies at those charges are given the same changes.", "As the Fermi level rises through the gap, the defect's charge goes from +1 to 0. (+1/0) is shallow: no deeper state of its electron was found, and a hydrogen-like model with a calculated band mass of 0.19 free-electron masses binds it by under 0.01 eV. No negative state was found to be stable in the gap (though the crossing (+1/−1) lies only 0.31 eV inside the conduction band).", "Counting from the valence-band top, the study from r²SCAN+rVV10's energies, in HSE06's gap of 0.7 eV, has (+1/0) shallow, under 0.01 eV from the conduction-band bottom by a hydrogen-like model.", "At a charge of +1, it has 6 Bi at 3.32 Å, where Te had 6 Bi at 3.24 Å.", "At a charge of −1 it can rearrange, but the best such structure that was found misses being stable by 0.63 eV where it comes nearest: it has 6 Bi at 3.04 to 3.59 Å, where Te had 6 Bi at 3.24 Å, and lies 0.6 Å off the site.", "In DD-RSH-CAM some of the charge is in a band at a charge of 0, so that state is left out.", "The defect's own relaxation in DD-RSH-CAM gained 0.00 eV at +1 and 0.02 eV at −1.", "The levels on the other sites are only for information, and are from r²SCAN+rVV10's energies in the first supercell, counted from HSE06's valence-band top. On Te3 it costs 0.03 eV more in mid-gap, and has (+1/0) shallow, under 0.01 eV from the conduction-band bottom by a hydrogen-like model. On Te2 it costs 0.18 eV more in mid-gap, and has (+1/0) shallow, under 0.01 eV from the conduction-band bottom by a hydrogen-like model.", "These further numbers aren't settled. A state at a charge of 0 isn't counted, since some of the charge is in a band. If it is counted, then by DD-RSH-CAM's own states, at +1, 0 and −1, (+1/0) lies 0.39 eV inside the conduction band. The energy of so spread an electron depends on the cell. At its one k-point, the perfect crystal's lowest empty level lies 0.49 eV above the conduction-band bottom, and the electron gains up to 0.06 eV by exchange with itself."]}, "run_times": {"this_property": ["Our DFT code, r²SCAN DFPT permittivity and Born charges with their ground state (20 atoms, 108 k-points, 108-point k-mesh for the density and further k-points of its own for the field's response): 6.7 min on 16 vCPUs (AMD EPYC).", "Our DFT code, RPA@r²SCAN dielectric matrix at one q-point with its ground state (20 atoms, 1 k-point, 2,880 empty bands, 100 eV screening cutoff): 2.0 min on 16 vCPUs (AMD EPYC).", "Our DFT code, DD-RSH-CAM single point (20 atoms, 25 k-points): 3.3 min on 16 vCPUs (AMD EPYC).", "Our DFT code, DD-RSH-CAM's screened stand-in single point with band energies (20 atoms, 25 k-points, bands at 5 k-points): 5.3 min on 32 vCPUs (AMD EPYC).", "Our DFT code, r²SCAN single point (20 atoms, 16 k-points): 9 s on 4 vCPUs (AMD EPYC).", "Our DFT code, r²SCAN single point (20 atoms, 108 k-points): 12 s on 16 vCPUs (AMD EPYC).", "Our DFT code, r²SCAN single point with band energies, 2 runs (20 atoms, 36 k-points): 12 s (bands at 14 k-points) and 15 s (bands at 39 k-points) on 16 vCPUs (AMD EPYC).", "Our DFT code, r²SCAN single point with band energies (20 atoms, 36 k-points, bands at 4 k-points): 22 s on 4 vCPUs (AMD EPYC).", "Our DFT code, HSE06 single point with band energies (20 atoms, 25 k-points, bands at 5 k-points): 4.0 min on 32 vCPUs (AMD EPYC).", "Our DFT code, r²SCAN DFPT Γ-point phonons, permittivity and Born charges with their ground state (20 atoms, 108 k-points, 108-point k-mesh for the density and further k-points of its own for the field's response): 15 min on 16 vCPUs (Intel Xeon).", "pydefect, finite-size charge corrections, 56 runs: 2 to 5 s each on 4 vCPUs, summing to 2.7 min.", "Its runs, timed or not, include those on the perfect crystal, and the semilocal search for the defect's structures."]}}